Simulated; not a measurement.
{"formula": "NiPd7Cu4", "space_group": "P-1", "property": "relaxed structure and formation energy", "method": {"name": "r²SCAN", "program": "dft", "known_error": "On magnetic metals in our tests, it missed measured formation enthalpies by 0.08 eV per atom and volumes by 2% on average. Its competing phases and elements may have used any of our builds. Put on one zero, their energies agreed within 0.13 meV per atom in nine of ten, but about one magnetic run in fifty ended in another state."}, "notes": ["A learned potential took the relaxation's first steps, and DFT finished it. No distortion of lower symmetry was looked for, except any that an order of spins or orbitals brings, so the crystal may be unstable against one.", "The hull is built from a list of measured and predicted phases of these elements, in the same method. Most of those were relaxed by a learned potential and then loosely by DFT, which in a few left the potential's cell as it was.", "In our tests the cohesive energies of 22 transition metals missed by 0.4 eV per atom on average, and a compound carries its elements' errors in proportion.", "The states at the Fermi level are averaged over about 0.1 eV.", "A label such as Pd1 counts that element's sites, in the structure's order.", "The formation energy is relative to ferromagnetic fcc Ni, fcc Pd (ferromagnetic in r²SCAN, unlike the real metal; the moments lower that metal by about 10 meV per Pd atom) and fcc Cu.", "Our list of phases has no other structure of this formula, so none was compared.", "r²SCAN can give a metal moments that are too large, or that the real one lacks, and can choose the wrong order."], "structure": {"cell": {"a": 4.678, "b": 5.329, "c": 7.082, "alpha": 76.74, "beta": 72.09, "gamma": 88.42}, "sites": [["Ni", "1a", 0, 0, 0], ["Pd", "1c", 0, 0.5, 0], ["Pd", "2i", 0.1625, 0.9208, 0.3347], ["Pd", "2i", 0.3273, 0.3324, 0.6633], ["Pd", "2i", 0.4884, 0.7522, 0.9973], ["Cu", "2i", 0.1678, 0.4166, 0.3337], ["Cu", "2i", 0.3373, 0.8318, 0.6633]], "relaxed_in": "r²SCAN", "before_relaxation": {"source": "a calculated one from the Alexandria database", "space_group": "P-1", "cell": {"a": 4.718, "b": 5.388, "c": 7.166, "alpha": 77.6, "beta": 71.69, "gamma": 89.14}, "sites": [["Ni", "1a", 0, 0, 0], ["Pd", "1c", 0, 0.5, 0], ["Pd", "2i", 0.1641, 0.9191, 0.3361], ["Pd", "2i", 0.3279, 0.3327, 0.6646], ["Pd", "2i", 0.4926, 0.7523, 0.9973], ["Cu", "2i", 0.1669, 0.4161, 0.3346], ["Cu", "2i", 0.3354, 0.8333, 0.6649]]}}, "values": {"formation_energy_eV_per_atom": -0.056, "energy_above_hull_meV_per_atom": 34, "cohesive_energy_eV_per_atom": 4.13, "band_gap_eV": 0.0, "states_at_fermi_level_per_eV_per_atom": 0.57, "unenhanced_sommerfeld_coefficient_mJ_per_K2_per_mol_of_atoms": 1.34, "density_g_per_cm3": 10.76, "volume_Å3_per_atom": 13.61, "magnetic_order": "ferromagnetic", "kind_of_order_is_decided_in_this_method": true, "net_moment_μB_per_formula_unit": 1.97, "dimensions_of_bonding": 3, "is_polar": false, "nearest_neighbours_Å": {"Ni–Pd": 2.6, "Pd–Cu": 2.6}, "neighbours": {"Ni": "10 Pd at 2.60 to 2.77 Å and 2 Cu at 2.75 Å [cuboctahedron]", "Pd1": "4 Cu (2 at 2.65 and 2 at 2.68 Å), 2 Ni at 2.66 Å and 6 Pd (2 at 2.68, 2 at 2.72 and 2 at 2.74 Å) [cuboctahedron]", "Pd2 and Pd3": "6 Cu at 2.60 to 2.75 Å, 1 Ni at 2.65 to 2.67 Å and 5 Pd at 2.67 to 2.74 Å [cuboctahedron]", "Pd4": "2 Ni at 2.60 and 2.77 Å, 3 Cu (1 at 2.61, 1 at 2.67 and 1 at 2.73 Å) and 7 Pd at 2.66 to 2.74 Å [cuboctahedron]", "Cu1": "9 Pd at 2.60 to 2.75 Å and 3 Cu (1 at 2.64, 1 at 2.72 and 1 at 2.73 Å) [cuboctahedron]", "Cu2": "8 Pd at 2.61 to 2.72 Å, 3 Cu (2 at 2.64 and 1 at 2.73 Å) and 1 Ni at 2.75 Å [cuboctahedron]"}, "lowest_mixture_of_other_formulas": [{"formula": "PdCu", "space_group": "Pm-3m", "share_of_atoms": 0.667, "formation_energy_eV_per_atom": -0.124, "structure_is_from": "the Materials Project"}, {"formula": "NiPd3", "space_group": "P4/mmm", "share_of_atoms": 0.333, "formation_energy_eV_per_atom": -0.023, "structure_is_by_analogy": true}], "energy_above_that_mixture_meV_per_atom": 34}, "run_times": {"relaxation_and_ground_state": ["The learned potential PET-OMat, first guess at the structure, which DFT may not use (12 atoms): 10 s on 4 vCPUs (Intel Xeon).", "r²SCAN single point (12 atoms, 72 k-points, spin-polarised): 72 s on 4 vCPUs (Intel Xeon).", "r²SCAN single point, 21 runs: from 10 s (12 atoms, 216 k-points, light settings) to 6.9 min (48 atoms, 176 k-points, spin-polarised) on 16 vCPUs, summing to 29 min.", "r²SCAN relaxation (12 atoms, 240 k-points, spin-polarised, 5 steps): 78 s on 16 vCPUs (Intel Xeon).", "r²SCAN single point with band energies, 2 runs (12 atoms, 704 k-points, bands at 353 k-points, spin-polarised): 1.7 to 3.1 min each on 16 vCPUs.", "Together these used 9.4 vCPU-hours."]}}